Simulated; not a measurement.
{"formula": "C10H20O6", "space_group": "P2_1", "property": "band gap", "method": {"name": "HSE06, without phonons or spin–orbit coupling, but for the values that name the coupling", "program": "dft", "known_error": "In our tests on crystals of molecules or rare-gas atoms, HSE06's gap was 2 to 4.6 eV narrower than our G₀W₀'s and 3.8 narrower than one measured band gap, though 0.3 above one edge of absorption."}, "notes": ["Coordinates of k are in the reciprocal axes of the conventional cell."], "values": {"band_gap_eV": 7.18, "gap_type": "direct", "valence_top_at": "Γ", "conduction_bottom_at": "Γ", "least_direct_gap_eV": 7.18, "band_gap_with_spin_orbit_eV": 7.18}, "structure": {"cell": {"a": 5.779, "b": 8.364, "c": 12.155, "beta": 103.6}, "sites": [["C", "2a", 0.022, 0.0061, 0.2687], ["C", "2a", 0.0269, 1, 0.8442], ["C", "2a", 0.0282, 0.8736, 0.4349], ["C", "2a", 0.0384, 0.3276, 0.7552], ["C", "2a", 0.1146, 0.7813, 0.1633], ["C", "2a", 0.1884, 0.6064, 0.1588], ["C", "2a", 0.2237, 0.388, 0.5491], ["C", "2a", 0.2063, 0.8381, 0.544], ["C", "2a", 0.2271, 0.0378, 0.2112], ["C", "2a", 0.3967, 0.5589, 0.254], ["H", "2a", 0.0105, 0.8126, 0.0779], ["H", "2a", 0.0123, 0.3776, 0.1353], ["H", "2a", 0.07, -0.0003, 0.7615], ["H", "2a", 0.1274, 0.5873, 0.7638], ["H", "2a", 0.1832, 0.041, 0.9069], ["H", "2a", 0.1266, 0.5925, -0.0084], ["H", "2a", 0.1518, 0.732, 0.5833], ["H", "2a", 0.2279, 0.3064, 0.7911], ["H", "2a", 0.2113, 0.9397, 0.6006], ["H", "2a", 0.2332, 0.4843, 0.4898], ["H", "2a", 0.2698, 0.1731, 0.0847], ["H", "2a", 0.2711, 0.2754, 0.5146], ["H", "2a", 0.3521, 0.4112, 0.629], ["H", "2a", 0.3734, 0.1048, 0.2651], ["H", "2a", 0.3548, 0.5795, 0.3355], ["H", "2a", 0.3823, 0.8208, 0.5281], ["H", "2a", 0.4356, 0.4323, 0.2457], ["H", "2a", 0.4275, 0.3907, 0.0442], ["H", "2a", 0.4436, 0.7421, 1], ["H", "2a", 0.4452, 0.128, 0.749], ["O", "2a", 0.0391, 0.7539, 0.3526], ["O", "2a", 0.1019, 0.0166, 0.3877], ["O", "2a", 0.1366, 0.1181, 0.1093], ["O", "2a", 0.269, 0.5856, 0.0546], ["O", "2a", 0.3177, 0.8849, 0.1924], ["O", "2a", 0.4755, 0.2792, 0.0573]], "relaxed_in": "r²SCAN+rVV10", "starting_structure": "a measured one from the Crystallography Open Database"}, "ground_state": {"method": "r²SCAN+rVV10", "program": "dft", "energy_above_hull_meV_per_atom": 149, "band_gap_eV": 5.94, "magnetic_order": "none"}, "notes_on_the_results": {"notes": ["The valence bands are as high at the zone-boundary point k = (0, 0, 0.5), to within 0.01 eV.", "Spin–orbit coupling doesn't change the gap in r²SCAN on this structure, and so is taken not to change HSE06's.", "The remaining notes are on the crystal's structure and ground state.", "Its volume ends 8% smaller than in the measured structure from which it began. The calculation leaves out thermal and zero-point expansion."]}, "run_times": {"this_property": ["HSE06 single point with band energies (72 atoms, 18 k-points, bands at 7 k-points): 32 s on 32 vCPUs (Intel Xeon).", "r²SCAN single point, 2 runs (72 atoms): 5 s (16 k-points) and 13 s (72 k-points) on 16 vCPUs (AMD EPYC).", "r²SCAN single point with band energies, 2 runs (72 atoms, 16 k-points): 27 s (bands at 15 k-points) and 30 s (bands at 54 k-points) on 16 vCPUs (Intel Xeon).", "r²SCAN+SOC single point with band energies (72 atoms, 16 k-points, with a search for the band edges over many further k-points): 3.1 min on 16 vCPUs (Intel Xeon).", "Together these used 86 vCPU-minutes.", "Of these, the runs added for a study of the band edges with spin–orbit coupling (methods run: r²SCAN, r²SCAN+SOC) used 69 vCPU-minutes.", "A calculation may also rest on runs that weren't added for it."]}}